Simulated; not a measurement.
{"property": "hyperfine couplings of a paramagnetic defect, as ESR and ENDOR would see them", "host": "diamond", "formula": "C", "defect": "O on a site of C", "symbol": "O_C", "charge": 1, "spin_S": "1/2", "method": "Every coupling is calculated by DFT, and not measured, in the plane-wave PAW program VASP 6.6.1 (a patched build), with the tensors as in Szász, Hornos, Marsman and Gali (Phys. Rev. B 88, 075202). Each is under its method's name: the screened hybrid HSE06; DD-PBE0, an unscreened hybrid with a share of 1/ε∞ = 0.173 of exact exchange (with ε∞ from r²SCAN in our DFT code); the meta-GGA r²SCAN; or the GGA PBEsol. With less exact exchange a trapped carrier tends to spread further. The cell has 216 sites, on r²SCAN's lattice from our DFT code, with the Γ point alone, a cutoff of 400 eV and the PAW files C and O. The starting structure and the spin came from an earlier search over sites, shapes and spins, in r²SCAN and HSE06 in our DFT code. HSE06 relaxed it at that spin, aiming at forces under 0.05 eV/Å. Each method was then made self-consistent at that one structure and spin, from HSE06's orbitals. The contact term includes VASP's perturbative term for the core's polarisation at C and O, which VASP finds with a GGA's potential in every method. The calculation is scalar-relativistic, with no spin–orbit coupling, and so has no g shift and no orbital term. It has no vibrations either. Nuclear spins, moments and abundances are from EasySpin's table, after Stone (IAEA INDC(NDS)-0658 and 0650).", "lab_check": "For nuclei other than transition-metal guests' own, the method passed its check against 73 measured couplings of 45 centres: HSE06's median error in a coupling's size was 7%, with 65 within 30%. DD-PBE0's was 7%, r²SCAN's 10% and PBEsol's 19%. HSE06's median error in 16 measured quadrupole couplings' sizes was 8%, and 58 of 71 centres had the point group of their source's model. Signs weren't checked, and many of the measured values were read from abstracts or from others' tables. Another 8 measured centres have no finished calculation.", "known_error": "In tests in HSE06 on a few centres, the largest coupling of the atom with the most spin changed by up to 7% in a cell twice as large (5 centres, in SiC, AlN, Si₃N₄ and HfO₂), by up to 3% with a higher cutoff and finer grids (9 centres), and by under 1% when relaxed further (10). In the first two of those tests, weaker couplings changed by up to 11% and 6%. All of those were at the Γ point. For five more centres in smaller cells of InGaZnO₄, In₂O₃ and ZnO, three of them at a mean-value point, the higher cutoff and finer grids changed none by over 4%. In narrower gaps the spin reaches further, and the errors are larger: for Se⁺ in Si, in PBEsol, 512 sites on a mesh changed the nearest Si's coupling by about 20%, and a weaker one by over a factor of two. Each PAW file was tested on a few small radicals or free ions, against all-electron X2C in PySCF in the same functional, with the coupling's operator by our own code. Each isotope below has VASP's error in a for the worst test with s-like spin, and for the worst with pure p or d spin, whose a comes from polarisation alone, where there was such a test. Those errors are percentages of the all-electron HSE06 value, and a positive one lies on the side away from zero. With p or d spin, much of r²SCAN's and PBEsol's difference from HSE06 in a is this error in the core's treatment, so b and the atoms' spins compare the functionals more fairly. The field gradients weren't tested in that way. Quadrupole couplings of B, Zn, Ga, Ge and In may be somewhat off. Searching 61 defects again, with three times the random moves, found a lower state at 7 of their 183 stable charges (4%).", "definitions": "Couplings are for H = S·A·I, with the state's whole spin S, and include the sign of the isotope's magnetic moment. The isotropic part a is the contact term. The axial part b is half of the dipolar principal value of largest size, so an axial tensor has a + 2b along its axis and a − b across it. At g = 2, 28.0 MHz splits a line by 1 mT. Vzz is the electric field gradient's principal value of largest size, and η is |Vxx − Vyy|/|Vzz|. In the methods other than HSE06, b and Vzz are from the principal values whose axes lie nearest to HSE06's. An atom's spin is the net spin, in electrons, of all the space that is nearer to it than to any other atom, so a vacancy's is shared among its neighbours. The parts by angular momentum are those within its PAW sphere, which misses much of a diffuse orbital and can take in some of a neighbour's. Places are in Å from the defect's middle. They and the axes are in the Cartesian frame of the primitive cell below. A small v is a vacancy.", "structure_in_HSE06": {"in_words": "One O lies on a 4-fold site of C, with 3 C at 1.53 Å.", "atoms_as_element_x_y_z_spin": ["O 0.00 0.00 0.00 0.08", "C -0.79 1.04 -0.79 0.01", "C -0.79 -0.79 1.04 0.01", "C 1.04 -0.79 -0.79 0.01", "C 1.22 1.22 1.22 0.67"]}, "spin_on_all_atoms_by_element": {"HSE06": {"C": 0.92, "O": 0.08}, "DD-PBE0": {"C": 0.92, "O": 0.08}, "r²SCAN": {"C": 0.92, "O": 0.08}, "PBEsol": {"C": 0.91, "O": 0.09}}, "isotopes": {"¹⁷O": {"I": "5/2", "γ/2π_MHz/T": -5.774, "Q_barn": -0.0256, "natural_abundance_percent": 0.038, "tests_on_radicals": {"with s-like spin": {"all_electron_a_in_HSE06_MHz": -275, "VASP's_error_percent": {"HSE06": 3, "r²SCAN": 15, "PBEsol": 6}}, "with pure p spin": {"all_electron_a_in_HSE06_MHz": -58.8, "VASP's_error_percent": {"HSE06": 5, "r²SCAN": 69, "PBEsol": 19}}, "VASP's_error_in_b_in_HSE06_percent": 2}}, "¹³C": {"I": "1/2", "γ/2π_MHz/T": 10.708, "natural_abundance_percent": 1.07, "tests_on_radicals": {"with s-like spin": {"all_electron_a_in_HSE06_MHz": 288, "VASP's_error_percent": {"HSE06": 1, "r²SCAN": 9, "PBEsol": 5}}, "with pure p spin": {"all_electron_a_in_HSE06_MHz": 83.2, "VASP's_error_percent": {"HSE06": 5, "r²SCAN": 40, "PBEsol": 19}}, "VASP's_error_in_b_in_HSE06_percent": 3}}}, "about_the_shells": "No symmetry was imposed on the runs. The approximate point group has those of the crystal's operations that keep the nearby atoms within 0.07 Å (0.2 Å in a flexible network, if its bonds match), and the main spins and their couplings within 15%, in HSE06 or on a mesh if one was run. Spins and tensors are averaged over it, since the supercell and its k-point often have less symmetry than the defect. Where they split like nuclei by more than that, the group found is too low. A shell is the nuclei of one element that lie about as far from the defect's middle and whose principal values match within about 5% of the largest, by symmetry or by chance. Its values are their mean, and its place, neighbours and axis are those of one of them. Only the defect's own atoms, those with the most spin and the most strongly coupled are given, and none that lies nearly as close to the defect's image in the next cell. The values are for one frozen structure, whose spin can be gathered on fewer atoms than ESR finds. A real centre that hops or tunnels between like distortions shows their average, and one on another of the host's sites may differ.", "approximate_point_group": "C3v", "shells": [{"nucleus": "¹⁷O", "count": 1, "role": "the defect's own", "place_Å": "0.00 0.00 0.00", "from_the_nearest_atom_with_the_most_spin_Å": 2.11, "neighbours": "3 C at 1.53 Å", "spin_on_each_atom": {"HSE06": 0.084, "DD-PBE0": 0.085, "r²SCAN": 0.083, "PBEsol": 0.089}, "spin_in_its_sphere_in_HSE06": {"s": 0.019, "p": 0.048}, "isotropic_a_MHz": {"HSE06": -190, "DD-PBE0": -201, "r²SCAN": -207, "PBEsol": -261}, "core's_part_of_a_in_HSE06_MHz": 5.99, "axial_b_MHz": {"HSE06": -11.0, "DD-PBE0": -10.8, "r²SCAN": -10.8, "PBEsol": -9.92}, "principal_values_in_HSE06_MHz": [-212, -179, -179], "axis_of_b_in_HSE06": "0.58 0.58 0.58", "quadrupole_coupling_eQVzz/h_MHz": {"HSE06": 13.0, "DD-PBE0": 12.9, "r²SCAN": 12.9, "PBEsol": 12.0}, "η_in_HSE06": 0.0}, {"nucleus": "¹³C", "count": 1, "role": "the one with the most spin in HSE06", "place_Å": "1.22 1.22 1.22", "neighbours": "3 C at 1.48 Å", "spin_on_each_atom": {"HSE06": 0.674, "DD-PBE0": 0.658, "r²SCAN": 0.671, "PBEsol": 0.587}, "spin_in_its_sphere_in_HSE06": {"s": 0.035, "p": 0.431}, "isotropic_a_MHz": {"HSE06": 147, "DD-PBE0": 135, "r²SCAN": 195, "PBEsol": 98.5}, "core's_part_of_a_in_HSE06_MHz": -94.3, "axial_b_MHz": {"HSE06": 78.8, "DD-PBE0": 77.6, "r²SCAN": 80.8, "PBEsol": 69.3}, "principal_values_in_HSE06_MHz": [305, 68.4, 68.4], "axis_of_b_in_HSE06": "0.58 0.58 0.58"}, {"nucleus": "¹³C", "count": 3, "place_Å": "2.86 1.05 2.86", "from_the_nearest_atom_with_the_most_spin_Å": 2.32, "neighbours": "4 C at 1.53 to 1.55 Å", "spin_on_each_atom": {"HSE06": 0.038, "DD-PBE0": 0.038, "r²SCAN": 0.039, "PBEsol": 0.038}, "spin_in_its_sphere_in_HSE06": {"s": 0.006, "p": 0.022}, "isotropic_a_MHz": {"HSE06": 39.4, "DD-PBE0": 38.4, "r²SCAN": 42.4, "PBEsol": 35.0}, "core's_part_of_a_in_HSE06_MHz": -3.9, "axial_b_MHz": {"HSE06": 4.63, "DD-PBE0": 4.6, "r²SCAN": 4.73, "PBEsol": 4.42}, "principal_values_in_HSE06_MHz": [48.7, 35.0, 34.6], "axis_of_b_in_HSE06": "0.61 0.50 0.61"}, {"nucleus": "¹³C", "count": 3, "place_Å": "0.18 1.96 1.96", "from_the_nearest_atom_with_the_most_spin_Å": 1.48, "neighbours": "4 C at 1.48 to 1.54 Å", "spin_on_each_atom": {"HSE06": -0.003, "DD-PBE0": -0.001, "r²SCAN": -0.007, "PBEsol": 0.006}, "spin_in_its_sphere_in_HSE06": {"s": -0.004, "p": -0.017}, "isotropic_a_MHz": {"HSE06": -27.9, "DD-PBE0": -25.7, "r²SCAN": -28.1, "PBEsol": -19.9}, "core's_part_of_a_in_HSE06_MHz": 3.14, "axial_b_MHz": {"HSE06": 1.16, "DD-PBE0": 1.22, "r²SCAN": 1.15, "PBEsol": 1.31}, "principal_values_in_HSE06_MHz": [-29.8, -28.2, -25.5], "axis_of_b_in_HSE06": "-0.50 0.61 0.61"}, {"nucleus": "¹³C", "count": 3, "place_Å": "0.16 3.73 3.73", "from_the_nearest_atom_with_the_most_spin_Å": 3.71, "neighbours": "4 C at 1.53 to 1.54 Å", "spin_on_each_atom": {"HSE06": 0.01, "DD-PBE0": 0.01, "r²SCAN": 0.011, "PBEsol": 0.011}, "spin_in_its_sphere_in_HSE06": {"s": 0.002, "p": 0.005}, "isotropic_a_MHz": {"HSE06": 10.9, "DD-PBE0": 11.0, "r²SCAN": 12.1, "PBEsol": 11.5}, "core's_part_of_a_in_HSE06_MHz": -0.92, "axial_b_MHz": {"HSE06": 1.41, "DD-PBE0": 1.41, "r²SCAN": 1.48, "PBEsol": 1.39}, "principal_values_in_HSE06_MHz": [13.8, 9.62, 9.46], "axis_of_b_in_HSE06": "-0.49 0.62 0.62"}, {"nucleus": "¹³C", "count": 6, "place_Å": "2.82 -0.72 1.05", "from_the_nearest_atom_with_the_most_spin_Å": 2.52, "neighbours": "4 C at 1.54 to 1.55 Å", "spin_on_each_atom": {"HSE06": 0.009, "DD-PBE0": 0.009, "r²SCAN": 0.01, "PBEsol": 0.009}, "spin_in_its_sphere_in_HSE06": {"s": 0.002, "p": 0.005}, "isotropic_a_MHz": {"HSE06": 10.3, "DD-PBE0": 10.2, "r²SCAN": 11.4, "PBEsol": 9.7}, "core's_part_of_a_in_HSE06_MHz": -0.93, "axial_b_MHz": {"HSE06": 1.37, "DD-PBE0": 1.35, "r²SCAN": 1.39, "PBEsol": 1.22}, "principal_values_in_HSE06_MHz": [13.1, 9.26, 8.65], "axis_of_b_in_HSE06": "0.76 -0.54 -0.35"}], "agreement_between_methods": {"about": "Each is against HSE06. The overlap is 1 − Σ|s − s′|/Σ(|s| + |s′|) over all atoms, and is 1 where their spins are the same. The counts and the mean are over the shells above that have a principal value of 5 MHz or more in HSE06, and the mean is of the changes' sizes, in the principal value whose axis lies nearest to that of HSE06's largest.", "DD-PBE0": {"overlap_of_the_atoms'_spins": 0.98, "shells_with_the_same_sign_of_a": "6 of 6", "same_strongest_shell": true, "mean_change_in_the_largest_principal_value_percent": 3}, "r²SCAN": {"overlap_of_the_atoms'_spins": 0.98, "shells_with_the_same_sign_of_a": "6 of 6", "same_strongest_shell": true, "mean_change_in_the_largest_principal_value_percent": 8}, "PBEsol": {"overlap_of_the_atoms'_spins": 0.91, "shells_with_the_same_sign_of_a": "6 of 6", "same_strongest_shell": false, "mean_change_in_the_largest_principal_value_percent": 17}}, "host_crystal": {"space_group": "Fd-3m", "primitive_cell_Å": ["0.0000 1.7799 -1.7799", "-1.7799 -1.7799 0.0000", "0.0000 1.7799 1.7799"], "supercell_matrix": [[-3, 0, 3], [-3, 0, -3], [-3, -6, -3]], "nearest_image_Å": 10.7}, "run_times": ["a rough start in PBEsol or PBEsol+U, an HSE06 relaxation, and the couplings in HSE06 and then in the three other methods, in VASP (216 atoms): 1,341 s on 16 vCPUs (AMD EPYC)."]}